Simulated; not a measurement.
{"material": "amorphous Si₄₈Y₃₆Al₁₆ oxide", "nominal_atomic_percent": {"Al": 5.84, "O": 63.5, "Si": 17.52, "Y": 13.14}, "how_its_cells_were_made": "The learned potential PET-MAD-S 1.6 cooled 6 melts of about 100 atoms (starting temperature 3800 to 4400 K) at 85 to 97 K/ps, with its pressure corrected to DFT's, to 45% of their starting temperature, and then to 300 K in a few ps. VASP, in r²SCAN+rVV10 without spin, then relaxed each glass's atoms and volume at 0 K. Springs kept the hot anions from pairing. So fast a quench leaves more disorder than a real glass has, and the composition may really crystallise or unmix.", "cell": "Number 6 of 6. One cell's values scatter about the glass's.", "atoms_in_the_cell": {"Al": 5, "O": 63, "Si": 18, "Y": 13}, "structure": {"method": "A learned potential's quench, last relaxed in r²SCAN+rVV10 by our DFT code.", "cubic_cell_side_angstrom": 10.742, "positions_angstrom": {"Al": [[8.27, 8.58, 3.85], [8.51, 0.91, 3.04], [5.09, 5.14, 1.8], [7.84, 3.13, 7.84], [2.36, 5.16, 7.2]], "O": [[9.97, 7.75, 3.71], [4.12, 1.35, 0.97], [3.6, 10.25, 7.8], [1.16, 0.55, 7.58], [3.63, 8.21, 3.83], [4.56, 5.64, 0.04], [6.76, 1.55, 0.57], [10.46, 9.69, 0.17], [6.72, 7.98, 10.4], [6.2, 3.68, 7.56], [6.23, 6.14, 5.92], [9.5, 4.0, 1.09], [7.16, 4.03, 4.55], [3.26, 9.64, 1.4], [7.98, 0.04, 6.12], [9.0, 6.26, 0.04], [1.84, 3.55, 6.77], [10.65, 4.81, 9.41], [7.79, 6.54, 3.94], [5.4, 8.39, 1.9], [6.63, 5.99, 1.4], [1.95, 6.15, 0.26], [4.64, 8.27, 6.54], [1.62, 1.01, 1.78], [1.16, 9.57, 4.74], [2.3, 10.64, 10.12], [6.64, 9.27, 4.33], [0.85, 6.04, 7.28], [1.35, 7.97, 2.36], [0.79, 5.08, 2.51], [5.21, 3.08, 9.94], [9.46, 1.09, 1.58], [1.24, 6.99, 4.88], [6.87, 1.09, 3.73], [8.23, 4.06, 9.36], [9.68, 4.78, 4.49], [1.68, 3.52, 0.62], [0.82, 1.98, 4.78], [8.35, 10.62, 10.24], [9.7, 9.61, 7.62], [9.19, 6.55, 7.93], [3.29, 7.76, 9.66], [8.05, 8.16, 1.99], [4.31, 10.63, 3.47], [3.32, 5.1, 2.09], [10.52, 1.6, 10.02], [5.23, 5.54, 3.59], [9.11, 10.25, 3.84], [5.21, 6.51, 8.25], [5.66, 0.12, 9.44], [8.59, 8.3, 5.7], [7.43, 1.6, 8.55], [3.07, 1.87, 8.76], [8.86, 3.09, 6.42], [2.85, 5.05, 8.86], [0.28, 7.54, 9.44], [5.39, 3.36, 1.91], [3.31, 1.54, 5.7], [7.24, 8.89, 7.99], [5.51, 0.57, 5.81], [9.15, 2.37, 3.81], [3.62, 5.83, 6.21], [2.93, 3.59, 4.3]], "Si": [[3.26, 6.18, 9.97], [4.23, 9.19, 2.69], [7.06, 0.77, 9.89], [10.64, 6.27, 8.57], [1.89, 4.93, 1.35], [8.72, 3.54, 4.86], [2.15, 2.66, 5.41], [8.3, 9.34, 6.89], [4.94, 6.7, 6.68], [6.7, 7.64, 1.24], [6.6, 5.59, 4.45], [5.34, 2.36, 0.62], [9.83, 0.43, 0.13], [6.77, 10.72, 4.97], [9.3, 4.71, 10.41], [2.8, 0.41, 0.91], [2.45, 0.38, 8.51], [0.82, 8.22, 3.85]], "Y": [[0.3, 2.64, 2.38], [2.95, 5.97, 4.02], [5.08, 1.75, 7.84], [3.5, 9.87, 5.52], [4.74, 2.01, 3.91], [1.26, 2.96, 9.26], [10.51, 0.2, 5.8], [6.17, 5.01, 9.4], [1.53, 8.48, 0.27], [5.15, 8.78, 8.8], [9.91, 6.56, 5.73], [8.89, 8.41, 9.61], [9.29, 6.03, 2.33]]}}, "density": {"method": "The volume that VASP's r²SCAN+rVV10 gave after the learned potential's quench.", "known_error": "It was 4% from the measured density (root mean square) in 45 oxide glasses and dense films.", "g_per_cm3": 3.76}, "thermal_conductivity": {"method": "Calculated by the harmonic theory of Allen and Feldman, in r²SCAN+rVV10 without spin, by our plane-wave PAW DFT code. That relaxed the cell's atoms again at its volume, to 0.003 eV/Å, and found its force constants by perturbation theory, at 500 eV and Γ. They were interpolated to 4×4×4 wavevectors, with the long-ranged forces of the Born charges. A mode's diffusivity sums its couplings to the others by the heat flux, and we gave that sum's delta function a Gaussian's standard deviation of 1.3 meV, which is four spacings of the lower half of the modes. The modes have Bose–Einstein statistics, and the structure is frozen at every temperature. Anharmonicity, the long free paths of sound waves, any electrons' heat and a film's interfaces are left out.", "known_error": "It usually reads low, and it failed its check on films. For about 55 bulk oxide glasses at room temperature, it gave a median 0.8 of the measured value, and 0.65 to 1.1 for eight in ten. About a quarter of those were measured as diffusivities, which we multiplied by our own heat capacities. For 19 oxide and nitride films the median was 0.8 too, but that range was 0.5 to 1.6, and it predicted the changes between one laboratory's films no better than assuming none. In–Zn and In–Ga–Zn oxides read 0.45 to 0.75, and no oxide of Hf or Zr could be checked. Other temperatures are nearly unchecked, and the cold values can be much lower still, as Si₃N₄'s was at 100 K.", "at_300_k_w_per_m_k": 0.843, "along_x_y_and_z_at_300_k_w_per_m_k": [0.847, 0.792, 0.889], "by_temperature_w_per_m_k": {"100 K": 0.444, "150 K": 0.605, "200 K": 0.713, "250 K": 0.788, "300 K": 0.843, "400 K": 0.916, "500 K": 0.961, "600 K": 0.989}}, "dielectric_response": {"method": "Perturbation theory in r²SCAN+rVV10 by our DFT code, on a shifted 2×2×2 mesh, with the ions' part from the harmonic modes at Γ. One soft mode can dominate that part in a cell.", "known_error": "These weren't themselves checked against measurements. In 356 oxide cells both constants were a median 2% above those of a method in VASP, whose static constant erred by about 25% against measured oxides. That one was 1.6 to 1.8 times too high for five of nine films with much La or Zr, and only 0.4 to 0.6 of the four highest measured constants, those of Nb₂O₅, SrTa₂O₆, LaLuO₃ and a bismuth borate.", "electronic_dielectric_constant": 3.01, "static_dielectric_constant": 13.6, "mean_born_charges_e": {"Al": 2.84, "O": -1.91, "Si": 3.21, "Y": 3.72}}, "run_times": ["r²SCAN+rVV10 relaxation, perturbation theory with a field and Allen–Feldman sums in our DFT code (99 atoms): 396 s on 16 vCPUs (AMD EPYC)."]}